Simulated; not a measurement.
{"formula": "Y2MnFeO6", "space_group": "P2_1/c", "property": "infrared spectrum", "method": {"name": "r²SCAN+U (U = 1.7 eV on Mn and 2.5 eV on Fe), from the harmonic vibrations at Γ and the Born charges, with those charges from Berry phases, and with the electronic permittivity in HSE06", "program": "dft", "known_error": "In our tests of r²SCAN on 200 measured infrared and Raman lines of 41 crystals, half of the frequencies were within 1.6% and nine in ten within 7%, soft ones worst, but no intensity was compared with a measurement; none of those tests was on a magnet."}, "notes": ["In our tests HSE06's electronic permittivity was 5% below the measured one in MnO, and 7 to 25% below PBEsol+U's in four oxides.", "By symmetry, the optical modes are 12Ag + 12Bg, seen in Raman spectra alone; and 17Au + 16Bu, seen in infrared spectra alone.", "Only a few kinds of bond are examined in naming a mode's motion, so it may also stretch others.", "The lines are at their harmonic, transverse frequencies. Stability away from Γ wasn't calculated. Intensities are areas, averaged over directions and for a mole of the formula as it's written. A relative one has the largest as 100, and is null where symmetry forbids the line. Brackets give the direction of the field that is absorbed. Only the main shares of the kinetic energy are given.", "The remaining notes are on the crystal's structure and ground state.", "In our tests on oxides, the gap in r²SCAN with a U missed measured ones by 0.5 eV on average, and was about as often too wide as too narrow.", "r²SCAN+U can choose the wrong magnetic order, or give one to a crystal that really has none."], "caution": "Some of these results are doubtful; see the notes after them.", "values": {"infrared_active_lines": 33, "strongest_line_cm-1": 346, "its_intensity_km_per_mol": 1151, "total_intensity_km_per_mol": 9725, "highest_polar_longitudinal_frequency_cm-1": 707, "lines": [{"frequency_cm-1": 104, "symmetry": "Au (∥ b)", "relative_intensity": 0, "raman_active": false, "kinetic_energy": "Y 69%, Fe 16%"}, {"frequency_cm-1": 121, "symmetry": "Au (∥ b)", "relative_intensity": 0, "raman_active": false, "kinetic_energy": "Y 67%"}, {"frequency_cm-1": 128, "symmetry": "Bu (⊥ b)", "relative_intensity": 6, "raman_active": false, "kinetic_energy": "Y 52%, Fe 31%"}, {"frequency_cm-1": 147, "symmetry": "Bg", "relative_intensity": null, "raman_active": true, "kinetic_energy": "Y 95%"}, {"frequency_cm-1": 150, "symmetry": "Ag", "relative_intensity": null, "raman_active": true, "kinetic_energy": "Y 94%"}, {"frequency_cm-1": 162, "symmetry": "Ag", "relative_intensity": null, "raman_active": true, "kinetic_energy": "Y 87%"}, {"frequency_cm-1": 163, "symmetry": "Au (∥ b)", "relative_intensity": 5, "raman_active": false, "kinetic_energy": "Fe 42%, O 39%"}, {"frequency_cm-1": 168, "symmetry": "Bu (⊥ b)", "relative_intensity": 54, "raman_active": false, "kinetic_energy": "O 54%, Y 34%"}, {"frequency_cm-1": 178, "symmetry": "Bu (⊥ b)", "relative_intensity": 0, "raman_active": false, "kinetic_energy": "Fe 41%, Mn 38%"}, {"frequency_cm-1": 180, "symmetry": "Ag", "relative_intensity": null, "raman_active": true, "kinetic_energy": "Y 84%, O 16%"}, {"frequency_cm-1": 187, "symmetry": "Bg", "relative_intensity": null, "raman_active": true, "kinetic_energy": "Y 73%, O 27%"}, {"frequency_cm-1": 200, "symmetry": "Bu (⊥ b)", "relative_intensity": 41, "raman_active": false, "kinetic_energy": "Y 47%, O 30%"}, {"frequency_cm-1": 202, "symmetry": "Au (∥ b)", "relative_intensity": 14, "raman_active": false, "kinetic_energy": "Fe 45%, Mn 24%, Y 18%"}, {"frequency_cm-1": 217, "symmetry": "Bg", "relative_intensity": null, "raman_active": true, "kinetic_energy": "Y 95%"}, {"frequency_cm-1": 227, "symmetry": "Au (∥ b)", "relative_intensity": 6, "raman_active": false, "kinetic_energy": "Y 41%, Mn 28%, Fe 20%"}, {"frequency_cm-1": 244, "symmetry": "Au (∥ b)", "relative_intensity": 54, "raman_active": false, "kinetic_energy": "O 50%, Mn 28%, Fe 19%"}, {"frequency_cm-1": 251, "symmetry": "Bu (⊥ b)", "relative_intensity": 69, "raman_active": false, "kinetic_energy": "Fe 31%, Mn 27%, O 26%"}, {"frequency_cm-1": 254, "symmetry": "Bg", "relative_intensity": null, "raman_active": true, "kinetic_energy": "O 88%"}, {"frequency_cm-1": 258, "symmetry": "Au (∥ b)", "relative_intensity": 23, "raman_active": false, "kinetic_energy": "O 43%, Fe 31%, Mn 20%"}, {"frequency_cm-1": 258, "symmetry": "Bu (⊥ b)", "relative_intensity": 27, "raman_active": false, "kinetic_energy": "Fe 55%, Mn 24%, O 18%"}, {"frequency_cm-1": 274, "symmetry": "Ag", "relative_intensity": null, "raman_active": true, "kinetic_energy": "O 85%"}, {"frequency_cm-1": 286, "symmetry": "Au (∥ b)", "relative_intensity": 4, "raman_active": false, "kinetic_energy": "O 44%, Mn 28%, Fe 23%"}, {"frequency_cm-1": 300, "symmetry": "Au (∥ b)", "relative_intensity": 3, "raman_active": false, "kinetic_energy": "O 45%, Mn 24%, Y 18%"}, {"frequency_cm-1": 304, "symmetry": "Bg", "relative_intensity": null, "raman_active": true, "kinetic_energy": "O 94%"}, {"frequency_cm-1": 305, "symmetry": "Bu (⊥ b)", "relative_intensity": 15, "raman_active": false, "kinetic_energy": "Mn 50%, O 41%"}, {"frequency_cm-1": 317, "symmetry": "Ag", "relative_intensity": null, "raman_active": true, "kinetic_energy": "O 94%"}, {"frequency_cm-1": 328, "symmetry": "Bg", "relative_intensity": null, "raman_active": true, "kinetic_energy": "O 97%"}, {"frequency_cm-1": 328, "symmetry": "Bu (⊥ b)", "relative_intensity": 19, "raman_active": false, "kinetic_energy": "Fe 44%, O 37%"}, {"frequency_cm-1": 329, "symmetry": "Ag", "relative_intensity": null, "raman_active": true, "kinetic_energy": "O 93%"}, {"frequency_cm-1": 333, "symmetry": "Ag", "relative_intensity": null, "raman_active": true, "kinetic_energy": "O 97%"}, {"frequency_cm-1": 338, "symmetry": "Bu (⊥ b)", "relative_intensity": 20, "raman_active": false, "kinetic_energy": "O 65%, Y 18%"}, {"frequency_cm-1": 346, "symmetry": "Au (∥ b)", "relative_intensity": 100, "raman_active": false, "kinetic_energy": "O 52%, Mn 33%"}, {"frequency_cm-1": 347, "symmetry": "Bg", "relative_intensity": null, "raman_active": true, "kinetic_energy": "O 98%"}, {"frequency_cm-1": 347, "symmetry": "Bu (⊥ b)", "relative_intensity": 58, "raman_active": false, "kinetic_energy": "O 78%"}, {"frequency_cm-1": 349, "symmetry": "Au (∥ b)", "relative_intensity": 7, "raman_active": false, "kinetic_energy": "O 58%, Mn 16%"}, {"frequency_cm-1": 389, "symmetry": "Au (∥ b)", "relative_intensity": 0, "raman_active": false, "kinetic_energy": "O 77%"}, {"frequency_cm-1": 396, "symmetry": "Bu (⊥ b)", "relative_intensity": 63, "raman_active": false, "kinetic_energy": "Mn 44%, O 42%"}, {"frequency_cm-1": 401, "symmetry": "Bg", "relative_intensity": null, "raman_active": true, "kinetic_energy": "O 90%"}, {"frequency_cm-1": 418, "symmetry": "Ag", "relative_intensity": null, "raman_active": true, "kinetic_energy": "O 97%"}, {"frequency_cm-1": 443, "symmetry": "Bu (⊥ b)", "relative_intensity": 81, "raman_active": false, "kinetic_energy": "O 78%"}, {"frequency_cm-1": 450, "symmetry": "Ag", "relative_intensity": null, "raman_active": true, "kinetic_energy": "O 100%"}, {"frequency_cm-1": 467, "symmetry": "Au (∥ b)", "relative_intensity": 52, "raman_active": false, "kinetic_energy": "O 78%", "motion": "stretches Fe–O and Mn–O"}, {"frequency_cm-1": 475, "symmetry": "Ag", "relative_intensity": null, "raman_active": true, "kinetic_energy": "O 100%", "motion": "stretches Fe–O"}, {"frequency_cm-1": 488, "symmetry": "Bg", "relative_intensity": null, "raman_active": true, "kinetic_energy": "O 99%"}, {"frequency_cm-1": 489, "symmetry": "Au (∥ b)", "relative_intensity": 0, "raman_active": false, "kinetic_energy": "O 90%"}, {"frequency_cm-1": 496, "symmetry": "Bu (⊥ b)", "relative_intensity": 8, "raman_active": false, "kinetic_energy": "O 94%", "motion": "stretches Mn–O and Fe–O"}, {"frequency_cm-1": 500, "symmetry": "Ag", "relative_intensity": null, "raman_active": true, "kinetic_energy": "O 100%"}, {"frequency_cm-1": 518, "symmetry": "Au (∥ b)", "relative_intensity": 0, "raman_active": false, "kinetic_energy": "O 91%", "motion": "stretches Mn–O"}, {"frequency_cm-1": 524, "symmetry": "Bu (⊥ b)", "relative_intensity": 1, "raman_active": false, "kinetic_energy": "O 95%"}, {"frequency_cm-1": 529, "symmetry": "Au (∥ b)", "relative_intensity": 12, "raman_active": false, "kinetic_energy": "O 91%", "motion": "stretches Fe–O and Mn–O"}, {"frequency_cm-1": 534, "symmetry": "Bg", "relative_intensity": null, "raman_active": true, "kinetic_energy": "O 100%"}, {"frequency_cm-1": 554, "symmetry": "Bu (⊥ b)", "relative_intensity": 31, "raman_active": false, "kinetic_energy": "O 89%", "motion": "stretches Fe–O and Mn–O"}, {"frequency_cm-1": 562, "symmetry": "Bu (⊥ b)", "relative_intensity": 69, "raman_active": false, "kinetic_energy": "O 87%", "motion": "stretches Mn–O"}, {"frequency_cm-1": 582, "symmetry": "Au (∥ b)", "relative_intensity": 0, "raman_active": false, "kinetic_energy": "O 78%, Mn 19%", "motion": "stretches Mn–O"}, {"frequency_cm-1": 600, "symmetry": "Bg", "relative_intensity": null, "raman_active": true, "kinetic_energy": "O 100%", "motion": "stretches Fe–O and Mn–O"}, {"frequency_cm-1": 628, "symmetry": "Bg", "relative_intensity": null, "raman_active": true, "kinetic_energy": "O 97%", "motion": "stretches Mn–O and Fe–O"}, {"frequency_cm-1": 638, "symmetry": "Ag", "relative_intensity": null, "raman_active": true, "kinetic_energy": "O 100%", "motion": "stretches Mn–O and Fe–O"}]}, "structure": {"cell": {"a": 5.284, "b": 5.718, "c": 9.114, "beta": 124.88}, "sites": [["Y", "4e", 0.2706, 0.0765, 0.751], ["Mn", "2a", 0, 0, 0], ["Fe", "2d", 0.5, 0, 0.5], ["O", "4e", 0.1308, 0.0388, 0.2431], ["O", "4e", 0.2563, 0.6813, 0.0589], ["O", "4e", 0.3597, 0.187, 0.0537]], "relaxed_in": "r²SCAN+U (U = 1.7 eV on Mn and 2.5 eV on Fe)", "starting_structure": "a calculated one from the Materials Project"}, "ground_state": {"method": "r²SCAN+U", "program": "dft", "energy_above_hull_meV_per_atom": 20, "magnetic_order": "antiferromagnetic"}, "notes_on_the_results": {"notes": ["The second strongest line, at 443 cm⁻¹, is 81% as strong as the strongest, so a small error could make them change places.", "The Born charges, as means over directions and each element's atoms, are 3.82 for Y, 3.36 for Mn, 4.07 for Fe and −2.51 for O. A line's dipole needn't follow from the mean Born charges, since their principal values run from −3.39 to −1.74 for O."]}, "run_times": {"this_property": ["r²SCAN+U finite-difference Γ-point phonons with their ground state (20 atoms, 96 k-points, spin-polarised): 19 min on 16 vCPUs (Intel Xeon 6975P-C).", "r²SCAN+U single point with Berry-phase polarisation, 8 runs (20 atoms, 245 k-points, spin-polarised): 60 s to 2.5 min each on 16 vCPUs (Intel Xeon), summing to 14 min.", "r²SCAN+U single point with Berry-phase polarisation, 19 runs (20 atoms, 245 k-points, spin-polarised): 1.7 to 4.7 min each on 4 vCPUs, summing to 63 min.", "r²SCAN+U single point with Berry-phase polarisation, 4 runs (20 atoms, 245 k-points, spin-polarised): 5 s each on one H100 GPU, summing to 21 s.", "HSE06 single point (20 atoms, 36 k-points, spin-polarised): 4.0 min on 16 vCPUs (AMD EPYC 9R45).", "HSE06 DFPT permittivity and Born charges with their ground state (20 atoms, 36 k-points, further k-points of its own for the field's response, spin-polarised): 6.8 min on 32 vCPUs (AMD EPYC).", "Together these used 18 vCPU-hours and 21 s of an H100."]}}